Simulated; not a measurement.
{"material": "Pd₅B₂ on AlN(10-10)", "family": "contacts to nitride semiconductors", "design": {"semiconductor": "AlN", "face": "(10-10)", "contact": "Pd5B2"}, "name": "Pd₅B₂ on AlN(10-10)", "semiconductor": "AlN", "semiconductor_face": "(10-10)", "contact": "Pd5B2", "contact_structure": "relaxed from COD 1525620", "contact_space_group": "C2/c", "spin": "none, so any magnetic order is left out", "terminating_element": null, "segregated_element": null, "method": "Periodic cells of alternating semiconductor and contact, each with two interfaces and its own orientation of the contact, which takes the strain. The learned potential PET-MAD chose each cell's endings and arrangement. Our DFT code then relaxed all but the semiconductor's middle in r²SCAN (PAW, 480 eV). A barrier joins r²SCAN's Fermi level to the bulk's HSE06 band edges through the electrostatic potential in that middle, with spin–orbit coupling in the valence edge. It and the interface energy are means of the cell's two interfaces. The interface energy is against the bulk semiconductor and the strained contact, whose strain energy is the learned potential's, at the chemical potentials given, which are in the middle of any range that is left free, and against the pure element for any added atoms. That with no reservoir has each cell at the potentials that favour it least, of those that the two crystals allow. A relaxation has settled once its forces are under 0.12 eV/Å and the next step promises under 0.03 eV, or once they are under 0.35 eV/Å and two steps have gained under 0.03 eV.", "check_against_measurements": {"summary": "This method failed its comparison with measurements on such contacts. Against published electron barriers of 13 contacts on GaN and AlN, it was 1.16 eV off (root mean square), though studies of n-type and p-type layers differ by more than that among themselves. Within one study, the difference between two contacts was 1.00 eV off, which is worse than the 0.42 eV of predicting none. AlGaN₂, BN, most compounds and interface energies are unchecked. That comparison came before the search was made to favour stoichiometric faces, and a rerun of most of its cases was still worse than predicting none. The calculated gaps of GaN and AlN are 3.15 and 5.61 eV, against a measured 3.43 (Liu et al., MRS Proceedings) and 6.02 (Physical Review B 82, 075208, 2010). So these values are this method's, and aren't known to be a real contact's.", "properties": {}}, "notes": ["with one cell, the barrier is that of the arrangement found, and another search could give a different one", "every interface is clean and at 0 K; the search lets the outer 3 to 4 Å of each crystal mix, which for a reactive metal can take up most or all of the contact, as that may be only 11 Å thick", "the search is short and can miss the lowest arrangement, and the barriers have no image lowering or band bending", "the k-mesh is shifted to leave out the zone's centre, so states at a band's very edge aren't sampled; a negative barrier means that the Fermi level lies in the band, and its size is rough", "VASP supplied the band edges' small steps from the k-mesh to the true extrema, and the spin–orbit shift", "in choosing the cells, any more or less N than a stoichiometric face has was priced at whichever end of the semiconductor's range of chemical potentials favours it least"], "electron_barrier_eV": 2.91, "hole_barrier_eV": 2.7, "hse06_band_gap_eV": 5.61, "interface_energy_J_per_m2": 1.95, "interface_energy_with_no_reservoir_J_per_m2": 1.95, "values_are": "means over the cells", "cells_without_a_result": 0, "barrier_standard_error_eV": 0.27, "barrier_standard_error_is": "from the 0.27 eV by which such a contact's cells usually scatter", "chemical_potentials_against_the_elements_eV": {"Al": -1.63, "N": -1.63, "Pd": -0.19, "B": -0.47}, "cells": [{"contact_face": "(001)", "contact_strains_percent": [0.1, -3.4], "area_angstrom2": 61.8, "formula": "Al72B24N72Pd60", "electron_barrier_eV": 2.91, "hole_barrier_eV": 2.7, "interface_energy_J_per_m2": 1.95, "rough_electron_barriers_at_the_semiconductors_upper_and_lower_faces_from_the_field_in_its_middle_eV": [2.86, 2.96], "k_mesh": [6, 2, 1], "largest_force_eV_per_angstrom": 0.093, "relaxation_settled": true, "thickest_mixed_layer_angstrom": 0.0, "contact_atoms": 84, "contact_atoms_over_3.6_angstrom_from_the_semiconductors": 58, "structure_from_the_learned_potential": {"lattice_angstrom": [[0.0, 4.974, 0.0], [-12.424, 0.0, 0.0], [-3.244, 1.704, 41.311]], "species": ["Pd", "Pd", "B", "B", "B", "Pd", "B", "Pd", "Pd", "Pd", "Pd", "Pd", "Pd", "Pd", "Pd", "Pd", "B", "B", "Al", "Al", "N", "N", "Al", "N", "Al", "N", "N", "N", "Al", "N", "Al", "N", "Al", "Al", "Al", "Al", "N", "N", "Al", "Al", "N", "N", "N", "N", "Al", "N", "N", "Al", "Al", "Al", "Al", "N", "Al", "N", "Al", "N", "Al", "N", "Al", "N", "Al", "N", "Al", "N", "Al", "N", "Al", "N", "Al", "N", "Al", "N", "Al", "N", "Al", "N", "Al", "N", "Al", "N", "Al", "N", "Al", "N", "Al", "N", "Al", "N", "Al", "N", "Al", "N", "Al", "N", "Al", "N", "Al", "N", "Al", "N", "Al", "N", "Al", "N", "Al", "N", "Al", "N", "Al", "N", "Al", "N", "Al", "N", "Al", "N", "Al", "N", "Al", "N", "Al", "N", "Al", "N", "Al", "N", "Al", "N", "Al", "N", "Al", "Al", "Al", "Al", "N", "N", "N", "N", "N", "N", "N", "Al", "Al", "N", "Al", "Al", "Al", "Al", "Al", "Al", "N", "N", "N", "N", "N", "Al", "N", "Al", "N", "N", "Al", "Al", "B", "B", "Pd", "Pd", "Pd", "Pd", "Pd", "Pd", "Pd", "Pd", "Pd", "Pd", "B", "B", "B", "B", "Pd", "Pd", "Pd", "Pd", "Pd", "Pd", "Pd", "Pd", "Pd", "Pd", "B", "B", "B", "B", "Pd", "Pd", "Pd", "Pd", "Pd", "Pd", "Pd", "Pd", "Pd", "Pd", "B", "B", "B", "B", "Pd", "Pd", "Pd", "Pd", "Pd", "Pd", "Pd", "Pd", "Pd", "Pd", "B", "B", "B", "B", "Pd", "Pd", "Pd", "Pd", "Pd", "Pd", "Pd", "Pd"], "cartesian_positions_angstrom": [[-9.226, 2.305, -15.655], [-3.083, 4.773, -15.531], [-6.884, 3.345, -15.562], [-0.566, 0.769, -15.478], [-3.434, 2.822, -14.789], [-0.624, 3.782, -14.622], [-9.567, 0.477, -14.598], [-6.813, 1.633, -14.256], [-11.526, 1.598, -14.18], [-5.352, 3.973, -14.082], [-8.036, 4.206, -13.853], [-1.555, 1.107, -13.399], [-10.662, 4.138, -13.288], [-4.318, 1.315, -13.246], [-2.74, 3.522, -13.032], [-9.156, 1.732, -12.912], [-0.256, 2.711, -12.676], [-5.951, 2.631, -12.581], [-6.173, 5.012, -11.368], [-0.035, 0.085, -11.334], [-0.029, 3.115, -11.301], [-6.192, 3.073, -11.246], [-9.323, 4.936, -11.179], [-9.322, 3.085, -11.124], [-3.122, 0.095, -11.107], [-3.108, 3.212, -10.968], [-7.708, 0.57, -10.383], [-10.926, 0.598, -10.355], [-10.868, 2.483, -10.338], [-1.517, 0.655, -10.304], [-7.779, 2.463, -10.334], [-4.717, 0.629, -10.298], [-1.57, 2.533, -10.263], [-4.639, 2.511, -10.259], [-7.746, 4.965, -8.538], [-10.891, 4.975, -8.529], [-10.892, 3.077, -8.55], [-7.749, 3.066, -8.549], [-1.539, 4.992, -8.491], [-4.677, 4.98, -8.488], [-1.529, 3.1, -8.488], [-4.678, 3.089, -8.487], [-9.317, 0.588, -7.668], [-3.108, 0.608, -7.632], [-9.32, 2.494, -7.646], [-12.416, 0.602, -7.614], [-6.225, 0.594, -7.616], [-3.104, 2.508, -7.606], [-12.413, 2.495, -7.6], [-6.223, 2.487, -7.601], [-6.215, 0.01, -5.816], [-6.215, 3.086, -5.824], [-3.106, 0.016, -5.82], [-3.106, 3.092, -5.826], [0.002, 0.012, -5.815], [0.003, 3.089, -5.822], [-9.317, 0.015, -5.839], [-9.318, 3.084, -5.854], [-7.765, 2.501, -4.931], [-7.765, 0.602, -4.931], [-4.659, 2.501, -4.931], [-4.659, 0.602, -4.931], [-1.553, 2.501, -4.931], [-1.553, 0.602, -4.931], [-10.871, 2.501, -4.931], [-10.871, 0.602, -4.931], [-4.659, 0.014, -3.138], [-4.659, 3.089, -3.138], [-1.553, 0.014, -3.138], [-1.553, 3.089, -3.138], [-10.871, 0.014, -3.138], [-10.871, 3.089, -3.138], [-7.765, 0.014, -3.138], [-7.765, 3.089, -3.138], [-6.212, 2.501, -2.242], [-6.212, 0.602, -2.242], [-3.106, 2.501, -2.242], [-3.106, 0.602, -2.242], [0.0, 2.501, -2.242], [0.0, 0.602, -2.242], [-9.318, 2.501, -2.242], [-9.318, 0.602, -2.242], [-3.106, 0.014, -0.448], [-3.106, 3.089, -0.448], [0.0, 0.014, -0.448], [0.0, 3.089, -0.448], [-9.318, 0.014, -0.448], [-9.318, 3.089, -0.448], [-6.212, 0.014, -0.448], [-6.212, 3.089, -0.448], [-4.659, 2.501, 0.448], [-4.659, 0.602, 0.448], [-1.553, 2.501, 0.448], [-1.553, 0.602, 0.448], [-10.871, 2.501, 0.448], [-10.871, 0.602, 0.448], [-7.765, 2.501, 0.448], [-7.765, 0.602, 0.448], [-1.553, 0.014, 2.242], [-1.553, 3.089, 2.242], [-10.871, 0.014, 2.242], [-10.871, 3.089, 2.242], [-7.765, 0.014, 2.242], [-7.765, 3.089, 2.242], [-4.659, 0.014, 2.242], [-4.659, 3.089, 2.242], [-3.106, 2.501, 3.138], [-3.106, 0.602, 3.138], [0.0, 2.501, 3.138], [0.0, 0.602, 3.138], [-9.318, 2.501, 3.138], [-9.318, 0.602, 3.138], [-6.212, 2.501, 3.138], [-6.212, 0.602, 3.138], [0.0, 0.014, 4.931], [0.0, 3.089, 4.931], [-9.318, 0.014, 4.931], [-9.318, 3.089, 4.931], [-6.212, 0.014, 4.931], [-6.212, 3.089, 4.931], [-3.106, 0.014, 4.931], [-3.106, 3.089, 4.931], [-1.552, 2.498, 5.816], [-1.553, 0.602, 5.824], [-10.868, 2.501, 5.831], [-10.87, 0.6, 5.843], [-7.766, 2.499, 5.816], [-7.768, 0.602, 5.825], [-4.658, 2.504, 5.826], [-4.659, 0.604, 5.834], [-1.552, 4.979, 7.598], [-7.773, 4.983, 7.602], [-4.662, 4.996, 7.617], [-10.864, 4.983, 7.627], [-7.772, 3.09, 7.615], [-1.544, 3.086, 7.622], [-4.653, 3.093, 7.645], [-10.865, 3.081, 7.656], [-6.236, 0.613, 8.498], [-3.089, 0.601, 8.509], [-0.013, 0.592, 8.515], [-6.23, 2.505, 8.5], [-3.084, 2.495, 8.507], [-9.306, 0.591, 8.54], [-0.007, 2.485, 8.514], [-9.295, 2.489, 8.531], [-6.205, 5.011, 10.274], [-3.13, 4.991, 10.288], [-12.408, 4.967, 10.28], [-9.338, 4.963, 10.325], [-6.25, 3.135, 10.308], [-3.039, 3.109, 10.343], [-9.264, 3.08, 10.361], [-0.027, 3.071, 10.36], [-4.662, 0.684, 11.013], [-4.658, 2.545, 11.1], [-10.88, 0.582, 11.119], [-10.847, 2.436, 11.18], [-1.569, 0.588, 11.21], [-7.775, 0.648, 11.252], [-1.545, 2.526, 11.34], [-7.727, 2.59, 11.36], [-7.697, 0.26, 12.625], [-1.499, 0.376, 12.626], [-11.593, 4.212, 12.837], [-5.308, 1.152, 13.02], [-3.844, 3.74, 13.258], [-10.01, 1.652, 13.434], [-6.486, 3.694, 13.606], [-0.219, 1.645, 13.751], [-9.041, 4.058, 13.937], [-2.824, 1.328, 14.08], [-1.353, 4.046, 14.401], [-7.534, 1.324, 14.52], [-4.822, 2.436, 14.62], [-11.036, 0.18, 14.622], [-7.571, 4.426, 15.51], [-1.458, 2.126, 15.499], [-11.223, 3.212, 15.527], [-5.069, 0.544, 15.641], [-9.709, 0.74, 16.144], [-3.46, 3.223, 16.043], [-6.1, 3.094, 16.446], [-12.346, 0.744, 16.418], [-2.542, 0.761, 16.897], [-8.729, 3.198, 16.836], [-7.214, 0.528, 17.416], [-0.948, 3.13, 17.325], [-4.596, 4.498, 17.451], [-10.83, 2.105, 17.402], [-7.349, 2.474, 18.292], [-1.13, 5.032, 18.28], [-4.78, 1.462, 18.362], [-10.948, 4.036, 18.304], [-9.428, 1.401, 18.87], [-3.177, 3.79, 18.82], [-5.813, 3.856, 19.261], [-12.073, 1.432, 19.201], [-2.277, 1.311, 19.69], [-8.447, 3.866, 19.638], [-6.932, 1.501, 20.191], [-0.669, 3.994, 20.128], [-4.312, 2.497, 20.209], [-10.554, 5.009, 20.195], [-7.053, 4.534, 21.092], [-0.876, 2.083, 21.059], [-4.511, 0.58, 21.133], [-10.671, 3.066, 21.085], [-9.145, 0.697, 21.635], [-2.913, 3.268, 21.589], [-5.537, 3.149, 22.067], [-11.799, 0.711, 21.972], [-2.002, 0.79, 22.463], [-8.174, 3.175, 22.43], [-6.625, 0.545, 22.982], [-0.427, 3.125, 22.905], [-4.064, 4.549, 22.998], [-10.228, 2.067, 22.97], [-6.788, 2.479, 23.892], [-0.594, 5.044, 23.836], [-4.211, 1.493, 23.934], [-10.402, 4.012, 23.852], [-8.847, 1.292, 24.406], [-2.656, 3.829, 24.382], [-5.29, 3.87, 24.906], [-11.487, 1.476, 24.705], [-1.681, 1.356, 25.24], [-7.982, 3.759, 25.194]]}, "structure_relaxed_in_r2scan": {"lattice_angstrom": [[0.0, 4.974, 0.0], [-12.424, 0.0, 0.0], [-3.179, 1.716, 41.295]], "species": ["Pd", "Pd", "B", "B", "B", "Pd", "B", "Pd", "Pd", "Pd", "Pd", "Pd", "Pd", "Pd", "Pd", "Pd", "B", "B", "Al", "Al", "N", "N", "Al", "N", "Al", "N", "N", "N", "Al", "N", "Al", "N", "Al", "Al", "Al", "Al", "N", "N", "Al", "Al", "N", "N", "N", "N", "Al", "N", "N", "Al", "Al", "Al", "Al", "N", "Al", "N", "Al", "N", "Al", "N", "Al", "N", "Al", "N", "Al", "N", "Al", "N", "Al", "N", "Al", "N", "Al", "N", "Al", "N", "Al", "N", "Al", "N", "Al", "N", "Al", "N", "Al", "N", "Al", "N", "Al", "N", "Al", "N", "Al", "N", "Al", "N", "Al", "N", "Al", "N", "Al", "N", "Al", "N", "Al", "N", "Al", "N", "Al", "N", "Al", "N", "Al", "N", "Al", "N", "Al", "N", "Al", "N", "Al", "N", "Al", "N", "Al", "N", "Al", "N", "Al", "N", "Al", "N", "Al", "Al", "Al", "Al", "N", "N", "N", "N", "N", "N", "N", "Al", "Al", "N", "Al", "Al", "Al", "Al", "Al", "Al", "N", "N", "N", "N", "N", "Al", "N", "Al", "N", "N", "Al", "Al", "B", "B", "Pd", "Pd", "Pd", "Pd", "Pd", "Pd", "Pd", "Pd", "Pd", "Pd", "B", "B", "B", "B", "Pd", "Pd", "Pd", "Pd", "Pd", "Pd", "Pd", "Pd", "Pd", "Pd", "B", "B", "B", "B", "Pd", "Pd", "Pd", "Pd", "Pd", "Pd", "Pd", "Pd", "Pd", "Pd", "B", "B", "B", "B", "Pd", "Pd", "Pd", "Pd", "Pd", "Pd", "Pd", "Pd", "Pd", "Pd", "B", "B", "B", "B", "Pd", "Pd", "Pd", "Pd", "Pd", "Pd", "Pd", "Pd"], "cartesian_positions_angstrom": [[-9.218, 2.297, -15.652], [-3.094, 4.811, -15.529], [-6.872, 3.341, -15.576], [-0.56, 0.756, -15.475], [-3.366, 2.863, -14.829], [-0.632, 3.781, -14.6], [-9.577, 0.503, -14.588], [-6.802, 1.65, -14.25], [-11.538, 1.598, -14.156], [-5.353, 3.981, -14.082], [-8.026, 4.234, -13.903], [-1.556, 1.097, -13.391], [-10.651, 4.138, -13.288], [-4.339, 1.302, -13.25], [-2.771, 3.491, -13.019], [-9.156, 1.75, -12.916], [-0.298, 2.726, -12.666], [-5.935, 2.642, -12.591], [-6.156, 5.037, -11.39], [-0.033, 0.105, -11.357], [-0.037, 3.124, -11.291], [-6.186, 3.083, -11.244], [-9.321, 4.954, -11.205], [-9.323, 3.102, -11.116], [-3.123, 0.122, -11.137], [-3.104, 3.24, -10.931], [-7.707, 0.579, -10.373], [-10.922, 0.607, -10.342], [-10.869, 2.492, -10.351], [-1.514, 0.665, -10.29], [-7.775, 2.472, -10.348], [-4.709, 0.646, -10.274], [-1.571, 2.538, -10.265], [-4.636, 2.522, -10.263], [-7.743, 4.972, -8.558], [-10.891, 4.984, -8.544], [-10.893, 3.085, -8.544], [-7.748, 3.073, -8.545], [-1.54, 4.999, -8.508], [-4.674, 4.988, -8.501], [-1.527, 3.107, -8.475], [-4.681, 3.097, -8.474], [-9.315, 0.593, -7.664], [-3.106, 0.611, -7.624], [-9.32, 2.5, -7.658], [-12.415, 0.606, -7.607], [-6.225, 0.598, -7.609], [-3.104, 2.513, -7.614], [-12.412, 2.5, -7.605], [-6.224, 2.492, -7.607], [-6.215, 0.01, -5.825], [-6.216, 3.088, -5.817], [-3.105, 0.017, -5.83], [-3.105, 3.093, -5.82], [0.002, 0.013, -5.824], [0.004, 3.09, -5.814], [-9.317, 0.016, -5.851], [-9.318, 3.084, -5.848], [-7.765, 2.501, -4.931], [-7.765, 0.602, -4.931], [-4.659, 2.501, -4.931], [-4.659, 0.602, -4.931], [-1.553, 2.501, -4.931], [-1.553, 0.602, -4.931], [-10.871, 2.501, -4.931], [-10.871, 0.602, -4.931], [-4.659, 0.014, -3.138], [-4.659, 3.089, -3.138], [-1.553, 0.014, -3.138], [-1.553, 3.089, -3.138], [-10.871, 0.014, -3.138], [-10.871, 3.089, -3.138], [-7.765, 0.014, -3.138], [-7.765, 3.089, -3.138], [-6.212, 2.501, -2.242], [-6.212, 0.602, -2.242], [-3.106, 2.501, -2.242], [-3.106, 0.602, -2.242], [0.0, 2.501, -2.242], [0.0, 0.602, -2.242], [-9.318, 2.501, -2.242], [-9.318, 0.602, -2.242], [-3.106, 0.014, -0.448], [-3.106, 3.089, -0.448], [0.0, 0.014, -0.448], [0.0, 3.089, -0.448], [-9.318, 0.014, -0.448], [-9.318, 3.089, -0.448], [-6.212, 0.014, -0.448], [-6.212, 3.089, -0.448], [-4.659, 2.501, 0.448], [-4.659, 0.602, 0.448], [-1.553, 2.501, 0.448], [-1.553, 0.602, 0.448], [-10.871, 2.501, 0.448], [-10.871, 0.602, 0.448], [-7.765, 2.501, 0.448], [-7.765, 0.602, 0.448], [-1.553, 0.014, 2.242], [-1.553, 3.089, 2.242], [-10.871, 0.014, 2.242], [-10.871, 3.089, 2.242], [-7.765, 0.014, 2.242], [-7.765, 3.089, 2.242], [-4.659, 0.014, 2.242], [-4.659, 3.089, 2.242], [-3.106, 2.501, 3.138], [-3.106, 0.602, 3.138], [0.0, 2.501, 3.138], [0.0, 0.602, 3.138], [-9.318, 2.501, 3.138], [-9.318, 0.602, 3.138], [-6.212, 2.501, 3.138], [-6.212, 0.602, 3.138], [0.0, 0.014, 4.931], [0.0, 3.089, 4.931], [-9.318, 0.014, 4.931], [-9.318, 3.089, 4.931], [-6.212, 0.014, 4.931], [-6.212, 3.089, 4.931], [-3.106, 0.014, 4.931], [-3.106, 3.089, 4.931], [-1.552, 2.496, 5.822], [-1.553, 0.6, 5.815], [-10.868, 2.5, 5.844], [-10.87, 0.597, 5.84], [-7.768, 2.498, 5.827], [-7.768, 0.601, 5.818], [-4.66, 2.502, 5.835], [-4.66, 0.602, 5.828], [-1.558, 4.976, 7.6], [-7.78, 4.981, 7.61], [-4.669, 4.994, 7.626], [-10.866, 4.981, 7.641], [-7.779, 3.086, 7.612], [-1.548, 3.082, 7.612], [-4.66, 3.089, 7.637], [-10.868, 3.076, 7.654], [-6.244, 0.61, 8.491], [-3.094, 0.6, 8.495], [-0.024, 0.588, 8.502], [-6.236, 2.503, 8.516], [-3.092, 2.493, 8.515], [-9.305, 0.589, 8.539], [-0.012, 2.482, 8.53], [-9.301, 2.488, 8.558], [-6.221, 5.005, 10.286], [-3.147, 4.99, 10.288], [-12.425, 4.958, 10.278], [-9.345, 4.959, 10.346], [-6.26, 3.13, 10.294], [-3.049, 3.111, 10.314], [-9.278, 3.075, 10.364], [-0.034, 3.069, 10.342], [-4.678, 0.696, 10.986], [-4.665, 2.561, 11.124], [-10.9, 0.589, 11.074], [-10.86, 2.437, 11.233], [-1.586, 0.582, 11.204], [-7.778, 0.639, 11.268], [-1.554, 2.533, 11.339], [-7.737, 2.588, 11.392], [-7.657, 0.215, 12.646], [-1.52, 0.383, 12.626], [-11.525, 4.3, 12.861], [-5.285, 1.134, 13.015], [-3.813, 3.736, 13.228], [-10.036, 1.689, 13.516], [-6.47, 3.654, 13.592], [-0.258, 1.71, 13.683], [-9.0, 4.066, 13.955], [-2.833, 1.325, 14.117], [-1.316, 4.087, 14.397], [-7.543, 1.333, 14.505], [-4.808, 2.456, 14.623], [-11.041, 0.188, 14.679], [-7.568, 4.472, 15.548], [-1.472, 2.185, 15.495], [-11.224, 3.213, 15.517], [-5.107, 0.598, 15.658], [-9.704, 0.703, 16.189], [-3.448, 3.276, 16.006], [-6.086, 3.144, 16.448], [-12.362, 0.785, 16.381], [-2.557, 0.813, 16.921], [-8.708, 3.173, 16.843], [-7.232, 0.554, 17.459], [-0.93, 3.179, 17.325], [-4.543, 4.544, 17.432], [-10.828, 2.116, 17.391], [-7.297, 2.506, 18.308], [-1.165, 5.046, 18.292], [-4.792, 1.483, 18.369], [-10.916, 4.06, 18.283], [-9.439, 1.449, 18.907], [-3.157, 3.825, 18.812], [-5.782, 3.886, 19.271], [-12.084, 1.438, 19.166], [-2.269, 1.343, 19.694], [-8.412, 3.922, 19.609], [-6.928, 1.547, 20.222], [-0.639, 3.994, 20.125], [-4.27, 2.515, 20.194], [-10.542, 5.017, 20.178], [-7.016, 4.57, 21.091], [-0.863, 2.103, 21.059], [-4.499, 0.618, 21.134], [-10.628, 3.065, 21.047], [-9.128, 0.674, 21.65], [-2.88, 3.267, 21.59], [-5.492, 3.192, 22.074], [-11.776, 0.726, 21.934], [-1.967, 0.783, 22.451], [-8.127, 3.158, 22.382], [-6.613, 0.569, 22.992], [-0.375, 3.142, 22.896], [-3.977, 4.585, 22.973], [-10.2, 2.078, 22.939], [-6.739, 2.517, 23.888], [-0.597, 5.039, 23.857], [-4.166, 1.51, 23.916], [-10.337, 4.03, 23.81], [-8.81, 1.36, 24.402], [-2.588, 3.863, 24.376], [-5.218, 3.898, 24.883], [-11.449, 1.466, 24.655], [-1.624, 1.398, 25.243], [-7.91, 3.843, 25.164]]}}], "run_times": ["structure search with the learned potential PET-MAD (228 atoms): 1,130 s on 16 vCPUs (Intel Xeon).", "r²SCAN relaxation in our DFT code (228 atoms): 1,209 s on 16 vCPUs (Intel Xeon).", "r²SCAN single point in our DFT code (228 atoms): 1,641 s on 16 vCPUs (Intel Xeon)."]}